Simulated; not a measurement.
{"formula": "Gd2Nb3Ge4", "space_group": "Pnma", "property": "Mössbauer parameters", "of": {"nucleus": "155Gd"}, "method": {"name": "r²SCAN", "program": "dft", "known_error": "In our tests its isomer shifts missed 17 measured ones by 0.02 mm/s on average, of a range of 0.7."}, "notes": ["The parameters are for atoms at rest. Velocities are for the γ ray of 86.5 keV. The coupling is eQVzz, for the ground level's tabulated quadrupole moment Q of +1270 mb (Stone, IAEA, INDC(NDS)-0833, 2021).", "The isomer shift is against a source in SmPd₃, from the density at the nucleus by a straight line that is fitted to the measured shifts of 17 sites. Thirteen of those sites are in closely related silicides, and none is in an oxide. In our tests on three metals, Vzz was 0.4 to 1.6 times the measured one.", "Spin–orbit coupling is left out, which can move the gradients at and beside Gd. In our tests it moved some heavy elements' by next to nothing, and Bi's in Bi₂Se₃ by over half.", "The gradients are those of the magnetic state, whose order, uneven filling of the orbitals or slight distortion can give a site a gradient or an asymmetry that the structure's symmetry forbids.", "The remaining notes are on the crystal's structure and ground state.", "r²SCAN can choose the wrong magnetic order in a metal."], "caution": "The crystal's structure or ground state is in some doubt; see the notes after the results.", "values": {"sites": {"Gd": {"isomer_shift_mm_per_s": 0.49, "quadrupole_coupling_mm_per_s": -2.09, "Vzz_1e21_V_per_m2": -4.76, "asymmetry": 0.77, "Vzz_axis": "at 55° to its shortest bond (to Ge)"}}}, "structure": {"cell": {"a": 7.023, "b": 13.586, "c": 7.212}, "sites": [["Gd", "8d", 0.0019, 0.0954, 0.1731], ["Nb", "4c", 0.1641, 0.25, 0.514], ["Nb", "8d", 0.1595, 0.6274, 0.3277], ["Ge", "4c", 0.0399, 0.25, 0.8773], ["Ge", "4c", 0.3049, 0.25, 0.1332], ["Ge", "8d", 0.1719, 0.0422, 0.5399]], "relaxed_in": "r²SCAN", "starting_structure": "a calculated one from the Materials Project"}, "ground_state": {"method": "r²SCAN", "program": "dft", "energy_above_hull_meV_per_atom": 0, "magnetic_order": "antiferromagnetic", "kind_of_order_is_decided_in_this_method": false}, "notes_on_the_results": {"notes": ["No hyperfine field is given, since in our tests at Eu and Gd its contact part was 3 to 8 times the whole measured field.", "The remaining notes are on the crystal's structure and ground state.", "The magnetic order is undecided, since the lowest states are too close to rank with confidence."]}, "run_times": {"this_property": ["r²SCAN single point with electric field gradients, 2 runs (36 atoms, spin-polarised): 5.6 min (72 k-points) and 8.0 min (150 k-points) on 16 vCPUs (Intel Xeon)."]}}